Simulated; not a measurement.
{"formula": "LiTlUS3", "space_group": "Cmcm", "property": "effective masses", "method": {"name": "r²SCAN without spin–orbit coupling or phonons, as the bare bands' conductivity masses, averaged over each edge's carriers at 300 K", "program": "The DFT code and BoltzTraP2 26.3.1", "known_error": "We have no test on magnets or on bands as narrow as its holes', whose masses depend strongly on the functional, and whose real carriers often hop as small polarons."}, "notes": ["A carrier's mass is the harmonic mean over directions.", "The distance to the next band is the least at one k-point, among the states within 0.1 eV of the edge.", "The masses are averaged over magnetic domains.", "A density-of-states mass is that of one band with both spins which would hold as many carriers.", "The moments are held in their order, which a real crystal may have lost at 300 K. Another order, even of nearly the same energy, can halve or double a heavy mass.", "In reality an actinide's 5f bands are much changed by spin–orbit coupling and by correlation, which are left out, so the figures for any edge that is made of them are only a rough guide.", "Coordinates of k are in the reciprocal axes of the conventional cell.", "The remaining notes are on the crystal's structure and ground state.", "A partly filled 5f shell has several states in r²SCAN, and a calculation can end in one that is up to 0.1 eV per atom above the lowest, with another gap and another ranking of the magnetic orders.", "The ground state's moments on uranium are the spins alone, without the orbital moments that spin–orbit coupling brings. The real moments on uranium, and their order, may be quite different, or they may vanish.", "r²SCAN puts the filled 5f levels of uranium too high and the empty ones too low, so the real gap may be much wider than r²SCAN's.", "With spin–orbit coupling a gap in r²SCAN is usually too narrow, so it needn't be nearer the real one than the gap without.", "r²SCAN can choose the wrong magnetic order, or give one to a crystal that really has none."], "caution": "Some of these results are doubtful; see the notes after them.", "values": {"electron_mass_mₑ": 2.9, "electron_masses_by_direction_mₑ": {"along a": 2.1, "along c": 2.6, "along b": 6.1}, "electron_density_of_states_mass_mₑ": 2.6, "effective_density_of_conduction_states_at_300_K_per_cm3": 1.1e+20, "conduction_bottom_at": "zone-boundary point k = (0.5, 0.5, 0)", "distance_to_the_next_conduction_band_of_its_spin_eV": 0.04, "distance_to_the_conduction_bottom_of_the_other_spin_eV": 0.88, "hole_mass_mₑ": 5.8, "hole_masses_by_direction_mₑ": {"along a": 3.3, "along c": 6.6, "along b": 15}, "hole_density_of_states_mass_mₑ": 5.3, "effective_density_of_valence_states_at_300_K_per_cm3": 3e+20, "valence_top_at": "Γ", "distance_to_the_next_valence_band_of_its_spin_eV": 0.0, "distance_to_the_valence_top_of_the_other_spin_eV": 1.17}, "structure": {"cell": {"a": 4.107, "b": 13.621, "c": 10.648}, "sites": [["Li", "4c", 0, 0.4531, 0.25], ["Tl", "4c", 0, 0.7295, 0.25], ["U", "4a", 0, 0, 0], ["S", "4c", 0, 0.051, 0.25], ["S", "8f", 0, 0.3756, 0.0484]], "relaxed_in": "r²SCAN", "starting_structure": "a calculated one from the Open Quantum Materials Database"}, "ground_state": {"method": "r²SCAN", "program": "dft", "energy_above_hull_meV_per_atom": 10, "magnetic_order": "ferromagnetic", "kind_of_order_is_decided_in_this_method": false}, "notes_on_the_results": {"notes": ["Spin–orbit coupling, which is left out, takes much of r²SCAN's gap, so the real masses may be far from these, and even several times lighter.", "HSE06 puts the conduction bottom near k = (0.42, 0.77, 0), so the electrons' masses may differ from these.", "The gap of these bands, 0.48 eV, is well under HSE06's, 2.14, so their edges may be other states than the real ones, or have other shapes.", "The remaining notes are on the crystal's structure and ground state.", "The magnetic order is undecided, since an order that lay near or below parallel spins in rougher runs has no final run on this structure.", "A distortion to a lower symmetry shifts atoms by up to 0.02 Å, which is averaged out in the structure that is given."]}, "run_times": {"this_property": ["r²SCAN single point with band energies, 7 runs (12 atoms, 144 k-points, spin-polarised): from 32 s (bands at 1 k-point) to 65 s (bands at 320 k-points) on 16 vCPUs (Intel Xeon), summing to 5.1 min.", "BoltzTraP2, band interpolation and Boltzmann transport (12 atoms, 8 bands, 723 irreducible k-points): 25 s on 4 vCPUs (Intel Xeon).", "Together these used 83 vCPU-minutes."]}}